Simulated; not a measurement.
{"material": "amorphous Zn₄₁In₃₂Si₂₇ oxide", "family": "amorphous oxide semiconductors", "design": {"base": "Zn", "second": "Si", "second_percent": 27, "third": "In", "third_percent": 32, "fourth": null, "fourth_percent": 0}, "nominal_atomic_percent": {"In": 13.17, "O": 58.85, "Si": 11.11, "Zn": 16.87}, "method": "One cell of this glass, which learned potentials quenched from the melt and DFT then relaxed. One cell's values scatter about the glass's. Springs kept the hot anions from pairing. So fast a quench leaves more disorder than a real glass has, and the composition may really crystallise or unmix. VASP then calculated the cells in r²SCAN+rVV10 at one k-point, without spin. A cell counts as relaxed if no force is over 0.15 eV/Å. A learned potential proposes how the ions follow a strain or a field, and directions in which it slides are pinned. That can leave one cell's modulus a fifth too high. The moduli are Voigt's averages, an upper bound. Neighbours are counted within 1.32 times the cation's usual distance to its three nearest anions, and their means are over the cations. The mean bond length averages each kind of bond's median. The formation energy is from the elements' crystals and molecules, whose runs had their own cutoff and k-meshes, with no correction. The electrons' responses are plain r²SCAN's. ε∞ is from our DFT code, by perturbation theory on a 3×3×3 mesh, with the cells as VASP had relaxed them. The ions' part of κ is VASP's, with Born charges from a finite field at one k-point. The spectrum is VASP's, of independent electrons on a 3×3×3 mesh, with the empty bands raised by HSE06's shift. Tauc's line is fitted where α is 30,000 to 200,000 per cm, and no gap is given where it ends well below the cells' lowest transitions. The index is at 633 nm, from our DFT code's ε∞, with that spectrum's dispersion.", "check_against_measurements": {"summary": "Against measurements on dense films and bulk glasses of oxides and oxynitrides, this method's mean error, and its root-mean-square error in a change, were: density 1% low and 5% (45 cases); Young's modulus 18% low and 21% (29 cases); index 1% high and 3% (34 cases); dielectric constant κ 3% low and 37% (76 cases); Tauc gap 13% low and 23% (31 cases, and 1 with no value). Over amorphous materials of all sorts, they were 1% high and 2% for 50 bond lengths, and 1% high and 13% for 53 coordination numbers. No formation energy or thermal conductivity was compared. Those cases had ε∞ from VASP's finite field at one k-point, so the index and κ with our DFT code's ε∞ haven't been compared with measurements.", "properties": {"density": {"bar": "met", "least_change_taken_as_resolved": "12%"}, "Young's modulus": {"bar": "missed, with an error in a change of 21% (23% among films), against a bar of 11% and 64% for predicting no change", "least_change_taken_as_resolved": "26%"}, "refractive index": {"bar": "missed, with an error in a change of 4.1% among films, against a bar of 3.5% and 19% for predicting no change", "least_change_taken_as_resolved": "7%"}, "dielectric constant κ": {"bar": "missed, with an error in a change of 37% (45% among films), against a bar of 15% and 90% for predicting no change", "least_change_taken_as_resolved": "57%"}, "mean bond length": {"bar": "missed, with an error in a change of 2.7% among films, against a bar of 2% and 22% for predicting no change", "least_change_taken_as_resolved": "4%"}, "mean coordination number": {"bar": "missed, with an error in a change of 13% (15% among films), against a bar of 10% and 69% for predicting no change", "least_change_taken_as_resolved": "17%"}}}, "atoms_in_the_cell": {"In": 14, "O": 60, "Si": 11, "Zn": 17}, "density_g_per_cm3": 5.108, "youngs_modulus_gpa": 97.326, "mean_coordination": 4.595, "mean_bond_length_angstrom": 1.974, "formation_energy_ev_per_atom": -2.096, "static_dielectric_constant": 11.569, "refractive_index": 1.897, "bulk_modulus_gpa": 87.781, "shear_modulus_gpa": 37.0, "electronic_dielectric_constant": 3.488, "hse06_gap_between_levels_at_gamma_ev": 3.026, "failures": [], "structure_from_the_learned_potential": {"cubic_cell_side_angstrom": 10.928, "positions_angstrom": {"In": [[7.132, 1.114, 10.822], [1.85, 0.819, 6.248], [7.627, 6.166, 7.848], [10.242, 0.562, 0.485], [0.435, 5.839, 2.036], [5.708, 5.629, 3.284], [0.524, 3.089, 4.349], [9.581, 9.717, 5.938], [8.153, 5.879, 0.33], [3.208, 7.803, 1.71], [6.779, 1.475, 5.899], [1.439, 3.812, 7.283], [5.221, 3.521, 0.829], [4.046, 2.575, 3.841]], "O": [[4.49, 5.382, 5.176], [2.401, 2.365, 4.952], [8.439, 0.383, 6.614], [3.529, 4.309, 7.295], [4.362, 4.149, 2.607], [3.477, 10.391, 6.05], [0.746, 10.458, 1.678], [10.831, 6.122, 7.758], [10.363, 6.848, 3.508], [7.418, 1.415, 3.861], [6.725, 4.835, 1.321], [8.166, 8.513, 4.996], [10.191, 5.614, 0.354], [7.986, 7.76, 1.559], [0.196, 2.257, 6.257], [6.844, 10.217, 2.366], [8.102, 3.088, 6.315], [6.974, 4.438, 4.296], [3.585, 0.166, 10.254], [4.008, 8.456, 10.653], [2.467, 1.868, 8.055], [2.82, 1.795, 2.077], [0.177, 7.969, 6.01], [7.11, 7.223, 9.895], [1.005, 8.465, 8.589], [8.058, 1.766, 8.942], [1.75, 5.112, 9.27], [5.601, 2.603, 9.93], [3.631, 9.693, 2.299], [2.887, 3.745, 0.328], [5.936, 9.714, 5.892], [5.116, 7.006, 1.729], [4.471, 9.423, 8.293], [8.762, 1.874, 1.07], [0.87, 2.092, 0.33], [6.5, 7.466, 6.868], [8.623, 10.459, 10.552], [6.07, 4.654, 7.45], [2.113, 6.267, 0.76], [8.343, 4.858, 9.257], [10.657, 1.358, 3.306], [10.813, 3.211, 8.645], [6.073, 10.165, 10.277], [8.692, 5.59, 5.994], [0.39, 10.494, 6.998], [0.304, 10.896, 9.597], [4.153, 5.653, 10.001], [5.41, 0.775, 7.459], [10.217, 9.662, 3.787], [5.158, 2.868, 5.671], [9.467, 9.27, 8.168], [1.093, 4.917, 5.396], [9.459, 3.81, 4.078], [1.586, 10.509, 4.26], [5.896, 7.646, 4.18], [5.924, 1.629, 1.603], [2.181, 7.115, 3.452], [2.417, 6.973, 6.931], [1.126, 3.869, 2.38], [4.994, 0.695, 3.885]], "Si": [[0.888, 7.346, 7.399], [2.672, 5.23, 10.561], [4.816, 10.268, 6.956], [4.523, 9.796, 9.902], [0.36, 10.806, 3.235], [6.628, 8.258, 5.497], [6.31, 0.689, 2.897], [4.883, 4.314, 6.367], [0.074, 9.79, 8.444], [1.872, 2.862, 1.326], [8.276, 4.247, 5.164]], "Zn": [[7.619, 8.886, 10.857], [9.525, 2.235, 7.43], [4.203, 1.689, 8.885], [8.286, 10.794, 8.537], [2.688, 6.06, 5.079], [5.376, 7.008, 10.672], [3.457, 6.039, 8.205], [7.048, 3.404, 8.712], [8.848, 2.345, 2.89], [8.93, 8.162, 3.164], [0.867, 8.296, 4.191], [10.429, 6.086, 5.423], [2.798, 0.068, 1.135], [3.577, 10.25, 4.101], [10.466, 4.988, 9.405], [6.178, 8.495, 2.399], [1.059, 1.795, 9.347]]}}, "structure_relaxed_by_dft": {"cubic_cell_side_angstrom": 10.904, "positions_angstrom": {"In": [[7.107, 1.123, 10.802], [1.842, 0.828, 6.269], [7.605, 6.175, 7.837], [10.213, 0.567, 0.493], [0.458, 5.842, 2.054], [5.711, 5.631, 3.253], [0.542, 3.083, 4.343], [9.558, 9.68, 5.923], [8.139, 5.879, 0.335], [3.181, 7.797, 1.686], [6.775, 1.455, 5.888], [1.4, 3.869, 7.304], [5.189, 3.532, 0.82], [4.065, 2.578, 3.83]], "O": [[4.504, 5.369, 5.154], [2.395, 2.266, 4.876], [8.433, 0.374, 6.603], [3.516, 4.306, 7.264], [4.342, 4.163, 2.599], [3.463, 10.371, 6.041], [0.73, 10.405, 1.676], [10.852, 6.046, 7.714], [10.347, 6.87, 3.5], [7.428, 1.417, 3.857], [6.711, 4.826, 1.32], [8.141, 8.443, 5.025], [10.175, 5.61, 0.377], [7.941, 7.735, 1.562], [0.205, 2.275, 6.258], [6.856, 10.208, 2.347], [8.088, 3.076, 6.298], [6.958, 4.428, 4.281], [3.547, 0.17, 10.216], [3.966, 8.43, 10.617], [2.465, 1.893, 8.039], [2.845, 1.796, 2.058], [0.183, 7.941, 6.002], [7.097, 7.221, 9.858], [0.997, 8.408, 8.586], [8.036, 1.765, 8.922], [1.755, 5.099, 9.229], [5.584, 2.604, 9.913], [3.643, 9.674, 2.294], [2.879, 3.737, 0.315], [5.935, 9.695, 5.889], [5.09, 7.006, 1.718], [4.463, 9.391, 8.275], [8.742, 1.897, 1.057], [0.87, 2.069, 0.334], [6.4, 7.406, 6.846], [8.598, 10.443, 10.534], [6.06, 4.645, 7.445], [2.104, 6.26, 0.732], [8.323, 4.859, 9.247], [10.655, 1.366, 3.289], [10.776, 3.187, 8.662], [6.036, 10.147, 10.285], [8.674, 5.585, 5.996], [0.388, 10.456, 6.997], [0.294, 10.845, 9.589], [4.168, 5.628, 9.973], [5.406, 0.773, 7.454], [10.111, 9.675, 3.777], [5.155, 2.849, 5.663], [9.435, 9.205, 8.155], [1.108, 4.904, 5.364], [9.456, 3.827, 4.073], [1.542, 10.387, 4.254], [5.857, 7.644, 4.16], [5.913, 1.648, 1.61], [2.168, 7.077, 3.416], [2.443, 6.965, 6.898], [1.129, 3.861, 2.372], [5.009, 0.691, 3.893]], "Si": [[0.91, 7.303, 7.378], [2.674, 5.221, 10.518], [4.805, 10.246, 6.945], [4.493, 9.777, 9.881], [0.327, 10.765, 3.228], [6.588, 8.223, 5.492], [6.315, 0.7, 2.892], [4.882, 4.301, 6.351], [0.066, 9.736, 8.437], [1.875, 2.853, 1.321], [8.26, 4.244, 5.157]], "Zn": [[7.592, 8.877, 10.845], [9.503, 2.237, 7.426], [4.197, 1.707, 8.857], [8.287, 10.768, 8.525], [2.705, 6.038, 5.041], [5.37, 7.001, 10.651], [3.531, 6.048, 8.156], [7.034, 3.406, 8.698], [8.833, 2.37, 2.878], [8.888, 8.156, 3.159], [0.903, 8.301, 4.203], [10.407, 6.076, 5.38], [2.787, 0.067, 1.131], [3.555, 10.258, 4.09], [10.428, 4.956, 9.421], [6.123, 8.513, 2.388], [1.065, 1.764, 9.327]]}}, "run_times": ["r²SCAN response to a field in our DFT code, 4 runs (95 to 102 atoms): 23 to 32 s each on one H100."]}